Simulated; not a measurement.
{"material": "amorphous Al₀.₈Hf₀.₂O₁.₁₆N₀.₂₉ on GaN", "family": "amorphous insulators on GaN and silicon carbide", "design": {"channel": "GaN", "host": "Al", "guest": "Hf", "share": 0.2, "nitrogen": 0.2}, "what": "one cell of amorphous Al₀.₈Hf₀.₂O₁.₁₆N₀.₂₉", "formula": "Al40Hf10N14O59", "method": "Quenched from the melt with the learned potential PET-MAD, which also gave the vibrations, and relaxed with its cell in r²SCAN (our DFT code). The gap with vibrations is from one snapshot, so its difference from the gap at rest is noisy. A gap is at Γ. It passes over one filled level for every 20 anions, and up to as many empty ones that are spread over fewer than ten atoms. The optical permittivity is from r²SCAN in VASP.", "check_against_measurements": {"summary": "Barriers for holes were compared with 18 photoemission values from three groups, mostly of simple oxides on GaN. A change of insulator within one group's values was 0.63 eV off, against 1.03 eV for predicting no change, but among the metal oxides alone it was hardly better than predicting no change. Barriers for electrons failed the same check (1.6 eV off, no better than no change), and oxynitrides, the interface's own dipole and the other properties are unchecked.", "properties": {"barrier for holes": {"bar": "missed, with an error in a change of 0.63 eV, where 0.5 was allowed and predicting no change gives 1.03", "least_change_taken_as_resolved": "0.65 eV"}}, "failed": {"barrier for electrons": "an error in a change of 1.63 eV, against a bar of 0.50 and 1.60 for predicting no change"}}, "known_limit": "Against 12 measured cases on GaN and SiC, ten of this method's conduction edges were within about 0.8 eV, as often high as low. MgO's was about 3 eV too low, and that of an oxide of Al and Ti 1.5 eV too high. So a change in the barrier for electrons between insulators was no better than predicting none.", "caveats": ["By our own rule, a cell is partly crystallised if its cations' strongest Bragg peak is over half a perfect crystal's. Glassy ones have 0.15 to 0.4 of it, and some lie between.", "The hybrid's gaps of these glasses can miss those of real films by about 2 eV either way. Silica's is 9.9 eV against a measured 8.9 (Afanas'ev and Stesmans, 2000), and MgO's barriers on GaN are 2.3 eV for holes and 0.1 for electrons, against a measured 1.2 and 2.8 (Supardan and colleagues, 2019)."], "quench_ps": 14.1, "partly_crystallised": false, "gap_ev": {"r2scan": 3.953, "hse06": 4.859, "dielectric_dependent_pbe0": 5.995, "dielectric_dependent_pbe0_with_vibrations": 5.636}, "cations": {"Al": {"anions_around": 4.35, "median_bond_angstrom": 1.828}, "Hf": {"anions_around": 5.6, "median_bond_angstrom": 2.111}}, "largest_force_left_ev_angstrom": 0.026, "structure_from_learned_potential": {"lattice_angstrom": [[11.367, 0.0, 0.0], [0.0, 11.367, 0.0], [0.0, 0.0, 11.367]], "sites_fractional": [["Al", 0.5267, 0.5765, 0.0959], ["Al", 0.5764, 0.5962, 0.7174], ["O", 0.5521, 0.1071, 0.7819], ["Al", 0.2244, 0.2826, 0.6427], ["N", 0.5858, 0.171, 0.1281], ["O", 0.6628, 0.3092, 0.323], ["O", 0.4767, 0.1658, 0.3505], ["Al", 0.6131, 0.1975, 0.4208], ["Al", 0.7622, 0.5768, 0.5322], ["O", 0.0165, 0.2186, 0.9076], ["Al", 0.3173, 0.4884, 0.2766], ["O", 0.3462, 0.0669, 0.15], ["Al", 0.7959, 0.9163, 0.9116], ["N", 0.8242, 0.1288, 0.7242], ["N", 0.2822, 0.8477, 0.1852], ["N", 0.6991, 0.0703, 0.3792], ["Al", 0.0196, 0.6928, 0.979], ["Hf", 0.1495, 0.7179, 0.2043], ["N", 0.2263, 0.0307, 0.9395], ["Al", 0.8362, 0.5364, 0.7591], ["O", 0.7814, 0.6825, 0.2327], ["O", 0.0708, 0.0199, 0.1548], ["O", 0.7938, 0.4475, 0.8879], ["O", 0.3431, 0.8144, 0.9331], ["Hf", 0.527, 0.7898, 0.9412], ["Al", 0.6361, 0.9368, 0.446], ["O", 0.866, 0.1846, 0.2049], ["O", 0.9784, 0.9966, 0.4869], ["Al", 0.6727, 0.0788, 0.6722], ["O", 0.4773, 0.7124, 0.3425], ["O", 0.0678, 0.9924, 0.7211], ["Al", 0.8509, 0.7844, 0.3335], ["Al", 0.8654, 0.4665, 0.0263], ["O", 0.5003, 0.7259, 0.7724], ["O", 0.2927, 0.8909, 0.7012], ["Al", 0.076, 0.8723, 0.4777], ["O", 0.424, 0.2294, 0.9848], ["O", 0.8067, 0.4719, 0.4097], ["Al", 0.1104, 0.3299, 0.9762], ["Al", 0.3431, 0.2399, 0.3675], ["O", 0.4325, 0.029, 0.5495], ["O", 0.0184, 0.7915, 0.1024], ["O", 0.8869, 0.2074, 0.4866], ["Al", 0.0797, 0.089, 0.0028], ["O", 0.8538, 0.6889, 0.4678], ["Al", 0.4796, 0.301, 0.1153], ["O", 0.3697, 0.3384, 0.2394], ["Al", 0.3549, 0.444, 0.549], ["O", 0.3897, 0.7681, 0.5457], ["O", 0.2166, 0.9302, 0.4428], ["N", 0.7284, 0.6453, 0.6914], ["O", 0.0522, 0.5289, 0.5157], ["Hf", 0.8347, 0.1723, 0.8911], ["Al", 0.7164, 0.2447, 0.1859], ["O", 0.8448, 0.4614, 0.623], ["Al", 0.4612, 0.6386, 0.4802], ["O", 0.6209, 0.6075, 0.4677], ["O", 0.1816, 0.5587, 0.2638], ["O", 0.6677, 0.847, 0.8533], ["Al", 0.0125, 0.8453, 0.7345], ["Al", 0.2994, 0.1543, 0.0211], ["Al", 0.9392, 0.3302, 0.1969], ["O", 0.8651, 0.8585, 0.7767], ["Al", 0.4999, 0.0733, 0.2259], ["O", 0.1677, 0.2188, 0.0659], ["Al", 0.2833, 0.5393, 0.0276], ["Al", 0.717, 0.4528, 0.2839], ["O", 0.366, 0.5228, 0.4178], ["O", 0.4102, 0.578, 0.9443], ["O", 0.0785, 0.7881, 0.8642], ["O", 0.6055, 0.5499, 0.2374], ["N", 0.1667, 0.6449, 0.0252], ["O", 0.6771, 0.2545, 0.9195], ["O", 0.9838, 0.573, 0.7999], ["N", 0.2576, 0.6438, 0.7674], ["O", 0.878, 0.9272, 0.2612], ["N", 0.0363, 0.7726, 0.3511], ["O", 0.696, 0.8178, 0.3717], ["O", 0.001, 0.3951, 0.0632], ["O", 0.5565, 0.4209, 0.0519], ["Hf", 0.1101, 0.5903, 0.6813], ["Al", 0.3346, 0.9158, 0.5468], ["O", 0.8898, 0.6174, 0.0191], ["Hf", 0.9468, 0.3792, 0.486], ["Al", 0.9384, 0.923, 0.1159], ["Al", 0.77, 0.6991, 0.0797], ["O", 0.3781, 0.5462, 0.1505], ["O", 0.23, 0.4204, 0.9363], ["Hf", 0.8667, 0.0798, 0.3547], ["Hf", 0.4393, 0.1708, 0.6524], ["O", 0.2548, 0.1325, 0.6907], ["O", 0.9383, 0.0146, 0.9757], ["O", 0.4893, 0.9681, 0.9939], ["O", 0.561, 0.4695, 0.8077], ["O", 0.8092, 0.844, 0.0464], ["O", 0.647, 0.6423, 0.0016], ["O", 0.6059, 0.1953, 0.5761], ["O", 0.3656, 0.3115, 0.7475], ["O", 0.2254, 0.4473, 0.6516], ["Al", 0.2231, 0.7282, 0.8982], ["Al", 0.3643, 0.7418, 0.698], ["O", 0.0668, 0.2721, 0.6134], ["N", 0.0607, 0.7587, 0.6022], ["Hf", 0.3697, 0.4817, 0.7945], ["N", 0.6752, 0.9304, 0.6039], ["Al", 0.7231, 0.814, 0.706], ["O", 0.2207, 0.1566, 0.3354], ["Al", 0.4332, 0.812, 0.2375], ["Al", 0.2177, 0.0094, 0.775], ["Al", 0.5729, 0.1159, 0.9527], ["Al", 0.6333, 0.6815, 0.3239], ["N", 0.7926, 0.3937, 0.1507], ["N", 0.4456, 0.5512, 0.63], ["O", 0.0074, 0.3525, 0.3274], ["O", 0.7223, 0.0485, 0.9462], ["O", 0.5058, 0.7467, 0.1169], ["Al", 0.3324, 0.9322, 0.0347], ["N", 0.342, 0.2883, 0.5201], ["Hf", 0.2077, 0.0046, 0.2675], ["O", 0.5003, 0.9382, 0.2973], ["Al", 0.0048, 0.6675, 0.4699], ["Al", 0.6405, 0.4037, 0.9197], ["Hf", 0.9721, 0.1209, 0.6235]]}, "structure_after_r2scan": {"lattice_angstrom": [[11.281, -0.006, -0.064], [-0.006, 11.549, 0.035], [-0.064, 0.035, 11.205]], "sites_fractional": [["Al", 0.5254, 0.575, 0.0928], ["Al", 0.5763, 0.5967, 0.719], ["O", 0.5505, 0.1062, 0.7831], ["Al", 0.2235, 0.2854, 0.6472], ["N", 0.5863, 0.1713, 0.1282], ["O", 0.661, 0.3092, 0.324], ["O", 0.4744, 0.1662, 0.3511], ["Al", 0.6135, 0.1968, 0.4206], ["Al", 0.7656, 0.5779, 0.5349], ["O", 0.0164, 0.2149, 0.906], ["Al", 0.3141, 0.4872, 0.2758], ["O", 0.3487, 0.0646, 0.1529], ["Al", 0.7967, 0.9186, 0.908], ["N", 0.8241, 0.1248, 0.7215], ["N", 0.2835, 0.8481, 0.1845], ["N", 0.6975, 0.0709, 0.3741], ["Al", 0.0176, 0.6873, 0.9693], ["Hf", 0.1498, 0.718, 0.2002], ["N", 0.2269, 0.0289, 0.9406], ["Al", 0.8366, 0.5443, 0.7666], ["O", 0.7814, 0.683, 0.2325], ["O", 0.0695, 0.0167, 0.155], ["O", 0.7934, 0.4505, 0.8902], ["O", 0.3455, 0.8142, 0.9333], ["Hf", 0.5297, 0.793, 0.9418], ["Al", 0.632, 0.9361, 0.4367], ["O", 0.8681, 0.1868, 0.2044], ["O", 0.9787, 0.9952, 0.485], ["Al", 0.6695, 0.0747, 0.6704], ["O", 0.4778, 0.7126, 0.3434], ["O", 0.0682, 0.9911, 0.7178], ["Al", 0.8508, 0.7847, 0.3326], ["Al", 0.8663, 0.4667, 0.0304], ["O", 0.5008, 0.7241, 0.7734], ["O", 0.2937, 0.8915, 0.7023], ["Al", 0.0749, 0.8708, 0.4766], ["O", 0.4224, 0.2273, 0.9837], ["O", 0.8058, 0.4695, 0.4154], ["Al", 0.1102, 0.3249, 0.9776], ["Al", 0.3398, 0.2397, 0.3666], ["O", 0.4248, 0.0345, 0.5521], ["O", 0.0193, 0.7894, 0.0953], ["O", 0.8918, 0.2069, 0.4812], ["Al", 0.0793, 0.0863, 0.0021], ["O", 0.8562, 0.6862, 0.4664], ["Al", 0.4782, 0.2998, 0.1146], ["O", 0.3665, 0.3387, 0.2378], ["Al", 0.3514, 0.446, 0.5482], ["O", 0.3902, 0.7689, 0.5455], ["O", 0.2168, 0.9276, 0.4425], ["N", 0.7286, 0.6477, 0.693], ["O", 0.0569, 0.5309, 0.5132], ["Hf", 0.8345, 0.1698, 0.8902], ["Al", 0.7172, 0.2465, 0.1862], ["O", 0.8573, 0.4707, 0.6311], ["Al", 0.461, 0.6381, 0.4814], ["O", 0.6223, 0.6072, 0.4691], ["O", 0.1792, 0.5602, 0.2619], ["O", 0.6656, 0.8533, 0.8484], ["Al", 0.0138, 0.8464, 0.7327], ["Al", 0.3, 0.1505, 0.0224], ["Al", 0.941, 0.3294, 0.1997], ["O", 0.8649, 0.858, 0.7728], ["Al", 0.5038, 0.0732, 0.229], ["O", 0.1682, 0.2141, 0.0673], ["Al", 0.2809, 0.5372, 0.0277], ["Al", 0.7147, 0.4512, 0.2873], ["O", 0.3651, 0.5246, 0.4166], ["O", 0.4094, 0.5756, 0.945], ["O", 0.0823, 0.7923, 0.8634], ["O", 0.6062, 0.5497, 0.2369], ["N", 0.1663, 0.6436, 0.0229], ["O", 0.6803, 0.2549, 0.9189], ["O", 0.9838, 0.5883, 0.8136], ["N", 0.2564, 0.6452, 0.766], ["O", 0.876, 0.9262, 0.2584], ["N", 0.0354, 0.7739, 0.3476], ["O", 0.6967, 0.817, 0.3703], ["O", 0.0012, 0.3911, 0.0632], ["O", 0.5555, 0.4188, 0.0512], ["Hf", 0.1069, 0.5925, 0.6835], ["Al", 0.3367, 0.9153, 0.5476], ["O", 0.8906, 0.6149, 0.0257], ["Hf", 0.9502, 0.3804, 0.4895], ["Al", 0.9387, 0.9178, 0.1129], ["Al", 0.77, 0.6984, 0.0781], ["O", 0.3781, 0.5467, 0.1518], ["O", 0.2268, 0.4189, 0.9377], ["Hf", 0.8671, 0.0775, 0.3511], ["Hf", 0.4374, 0.1739, 0.6529], ["O", 0.2523, 0.1359, 0.6952], ["O", 0.9377, 0.0117, 0.9726], ["O", 0.4906, 0.9683, 0.9968], ["O", 0.5619, 0.4692, 0.8073], ["O", 0.8082, 0.8411, 0.0421], ["O", 0.6456, 0.6432, 0.9982], ["O", 0.6053, 0.1953, 0.5768], ["O", 0.3652, 0.3129, 0.7494], ["O", 0.2231, 0.4488, 0.6555], ["Al", 0.2243, 0.7293, 0.8988], ["Al", 0.3634, 0.7435, 0.6989], ["O", 0.0649, 0.2745, 0.6188], ["N", 0.0611, 0.7571, 0.6014], ["Hf", 0.3694, 0.4814, 0.7945], ["N", 0.6691, 0.9302, 0.5987], ["Al", 0.7208, 0.8155, 0.7016], ["O", 0.2185, 0.1535, 0.3359], ["Al", 0.4359, 0.8133, 0.2388], ["Al", 0.2181, 0.0093, 0.7743], ["Al", 0.5731, 0.1155, 0.9547], ["Al", 0.6342, 0.6807, 0.3229], ["N", 0.7933, 0.3938, 0.1548], ["N", 0.4442, 0.5511, 0.6301], ["O", 0.0118, 0.3572, 0.3304], ["O", 0.7223, 0.0484, 0.9472], ["O", 0.5099, 0.7476, 0.1192], ["Al", 0.3337, 0.9314, 0.0344], ["N", 0.3372, 0.2922, 0.5195], ["Hf", 0.2087, 0.0036, 0.268], ["O", 0.5023, 0.9387, 0.3044], ["Al", 0.0084, 0.6666, 0.4652], ["Al", 0.6416, 0.4009, 0.9193], ["Hf", 0.9733, 0.1214, 0.6215]]}, "run_times": ["r²SCAN and HSE06 on the channel's crystal in our DFT code (4 atoms): 11 s on 16 vCPUs (Intel Xeon).", "melt, quench and vibrations of the glass with PET-MAD, 6 runs (123 atoms): 2,396 to 3,025 s each on 4 vCPUs (AMD EPYC).", "r²SCAN relaxation of the glass in our DFT code, 6 runs (123 atoms): 190 to 722 s each on 16 vCPUs (Intel Xeon).", "levels of the glass in our DFT code, once with HSE06 and twice with dielectric-dependent PBE0, 6 runs (123 atoms): 408 to 781 s each on 16 vCPUs (Intel Xeon).", "melt and quench of the insulator on the channel with PET-MAD, 10 runs (299 atoms): 729 to 2,832 s each on 16 vCPUs (AMD EPYC, Intel Xeon).", "r²SCAN relaxation of the stack in our DFT code, 10 runs (389 atoms): 439 to 1,139 s each on 16 vCPUs (AMD EPYC, Intel Xeon)."]}